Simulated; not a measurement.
{"formula": "SrAu2Ga2Sn", "space_group": "P-3m1", "property": "Mössbauer parameters", "of": {"nucleus": "119Sn"}, "method": {"name": "r²SCAN", "program": "dft", "known_error": "In our tests its isomer shifts missed 27 measured ones by 0.12 mm/s on average, and its splittings were typically a quarter off, and too large for tin(II)."}, "notes": ["The parameters are for atoms at rest. Velocities are for the γ ray of 23.87 keV.", "The isomer shift is against CaSnO₃ or SnO₂, from the density at the nucleus by a straight line that is fitted to the measured shifts of 27 sites. How well it ranks similar crystals hasn't been tested.", "Spin–orbit coupling is left out, which can move the gradients at and beside Au and Sn. In our tests it moved some heavy elements' by next to nothing, and Bi's in Bi₂Se₃ by over half.", "The remaining notes are on the crystal's structure and ground state.", "r²SCAN puts grey tin, the reference for Sn, about 0.1 eV per atom too far below white tin, the metal (against the real difference in Mehl et al., arXiv:2010.07168). So a metal's formation energy can be about 0.1 eV too high for each Sn atom, as our fit to measured intermetallics also finds, with a wide scatter. That changes its energy above the hull only where elemental Sn is a competing phase."], "caution": "Some of these results are doubtful; see the notes after them.", "structure": {"cell": {"a": 4.5, "c": 7.745}, "sites": [["Sr", "1a", 0, 0, 0], ["Au", "2d", "1/3", "2/3", 0.2911], ["Ga", "2d", "1/3", "2/3", 0.7346], ["Sn", "1b", 0, 0, 0.5]], "relaxed_in": "r²SCAN", "starting_structure": "a calculated one from the Alexandria database"}, "values": {"sites": {"Sn": {"isomer_shift_mm_per_s": 2.45, "quadrupole_splitting_mm_per_s": null}}}, "ground_state": {"method": "r²SCAN", "program": "dft", "energy_above_hull_meV_per_atom": 112, "magnetic_order": "none"}, "notes_on_the_results": {"notes": ["At Sn the quadrupole splitting comes out as 0.04 mm/s in size. That isn't given as a value, since a coarser mesh of k-points changes it by 0.05 mm/s."]}, "run_times": {"this_property": ["r²SCAN single point with electric field gradients (6 atoms, 3,564 k-points): 14 s on 16 vCPUs (AMD EPYC).", "r²SCAN single point with electric field gradients (6 atoms, 1,728 k-points): 16 s on 4 vCPUs (AMD EPYC).", "Together these used 4.8 vCPU-minutes."]}}